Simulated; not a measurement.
{"formula": "ScAlTeO6", "space_group": "P-31c", "property": "dielectric response", "method": {"name": "r²SCAN perturbation theory, at 0 K", "program": "dft", "known_error": "In our tests against measurements, in r²SCAN, electronic permittivities under 5, in transition metals' compounds, were typically 10% off (4 crystals), and static ones under 20 were 4% off (85, mostly measured at room temperature)."}, "notes": ["The indices and the reflectance, at normal incidence, hold well below the gap and above the vibrations, and the polarisability is by Clausius and Mossotti's relation. A single permittivity is a mean over directions, and the single index and the reflectance follow from the mean electronic permittivity. The principal indices are listed lowest first, and the birefringence is their spread.", "Tensors have x along a and y in the plane of a and b, and a Born tensor is that of the atom at its site's listed position, with a row for each direction of the field.", "The listed frequencies are harmonic, at Γ and transverse, with each degenerate set given once. Stability away from Γ wasn't calculated.", "The values leave out spin–orbit coupling.", "The remaining notes are on the crystal's structure and ground state.", "The gap in r²SCAN is typically 20 to 30% too narrow, by our tests."], "structure": {"cell": {"a": 4.957, "c": 9.149}, "sites": [["Sc", "2b", 0, 0, 0], ["Al", "2c", "1/3", "2/3", 0.25], ["Te", "2d", "2/3", "1/3", 0.25], ["O", "12i", 0.0026, 0.355, 0.1361]], "relaxed_in": "r²SCAN", "starting_structure": "a calculated one from the Alexandria database"}, "values": {"static_permittivity": 13.4, "electronic_permittivity": 3.81, "ionic_permittivity": 9.56, "refractive_index": 1.95, "principal_refractive_indices": [1.922, 1.968, 1.968], "birefringence": 0.046, "reflectance_below_the_gap": 0.104, "electronic_polarisability_Å3_per_formula_unit": 11.2, "static_permittivity_tensor": [[13.4, 0, 0], [0, 13.4, 0], [0, 0, 13.3]], "electronic_permittivity_tensor": [[3.87, 0, 0], [0, 3.87, 0], [0, 0, 3.69]], "born_charges_e": [{"site": "Sc", "mean": 4.24, "tensor": [[4.05, -0.5, 0], [0.5, 4.05, 0], [0, 0, 4.62]]}, {"site": "Al", "mean": 3.01, "tensor": [[3.35, 0, 0], [0, 3.35, 0], [0, 0, 2.34]]}, {"site": "Te", "mean": 5.2, "tensor": [[5.37, 0, 0], [0, 5.37, 0], [0, 0, 4.88]]}, {"site": "O", "mean": -2.08, "tensor": [[-2.24, 0.13, 0.5], [0.15, -2.01, -0.57], [0.59, -0.62, -1.97]]}], "infrared_active_frequencies_cm-1": [210, 232, 245, 247, 262, 361, 362, 426, 479, 532, 541, 602, 637, 694], "permittivity_that_each_adds": [0.19, 0.34, 2.54, 1.61, 0.35, 0.81, 0.48, 0.58, 0.29, 0.49, 1.42, 0.03, 0.3, 0.13], "other_optical_frequencies_cm-1": [125, 164, 239, 312, 333, 380, 397, 399, 440, 446, 477, 562, 570, 612, 615, 628, 696, 738, 741, 793], "highest_polar_longitudinal_frequency_cm-1": 799}, "ground_state": {"method": "r²SCAN", "program": "dft", "energy_above_hull_meV_per_atom": 24, "magnetic_order": "none"}, "notes_on_the_results": {"notes": ["Of the 9.56 that the ions add to the mean permittivity, 2.54 comes from the vibration at 245 cm⁻¹ (kinetic energy 81% Sc and 11% O), 1.61 from that at 247 cm⁻¹ (62% Sc and 28% O) and 1.42 from that at 541 cm⁻¹ (76% O and 19% Al). The lowest vibration that adds 0.1 or more is at 210 cm⁻¹ (92% Sc), and adds 0.19. The polar vibrations' mean frequency, weighted by what each adds and taken over inverse squares, is 300 cm⁻¹.", "The lowest optical vibration's kinetic energy is 56% Te, 34% O and 11% Al, and the highest one's 75% O, 13% Te and 12% Al.", "The structure's symmetry forbids piezoelectricity."]}, "run_times": {"this_property": ["r²SCAN DFPT Γ-point phonons, permittivity and Born charges with their ground state (18 atoms, 75 k-points, further k-points of its own for the field's response): 35 s on 16 vCPUs (AMD EPYC)."]}}